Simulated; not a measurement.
{"formula": "La2Y3ScTe6", "space_group": "C2/m", "property": "orbital make-up of the electronic states", "method": {"name": "r²SCAN+rVV10, with Löwdin's projections of the states", "program": "our DFT code", "known_error": "In our tests on 61 crystals, our DFT code and VASP agreed within 0.05 eV on a centre and 1 point on a share nine times in ten, but another choice of orbitals often changes a share by 10 to 60% of itself, and typically moves a centre by 0.1 eV, or by 0.3 for an early metal's d and 0.7 for a metal's p."}, "notes": ["Our DFT code projects the states on free atoms' orbitals, made orthogonal by Löwdin's method, and our own script averages over energy, so counts and shares are approximate.", "A shell's centre is the mean energy of the middle 80% of its filled states, over all its element's atoms, and its marks are the means around their 10% and 90% points. Its count includes its share of the bonds, so a formally empty shell has one too.", "Energies are from the Fermi level, and states are counted down to −12 eV, or −17 for La 5d, Y 4d, Sc 3d, Te 5s and Te 5p. A shell may have gaps between its marks, so its centre is a mean and needn't be a level. Weight in a distant band can pull a mark far out, and the centre too.", "Densities of states are of both spins, and are converged to about 5%, except beside narrow peaks and in dips. Those at the Fermi level are averaged over about 0.1 eV, so beside a steep edge they take in its tail.", "The rest of the states lies in shells that aren't named, such as most elements' outer s, or in no orbital, as between the atoms. Most metals' empty p shells aren't projected on, so their neighbours' counts and shares take in part of that weight.", "The d shells of La, Y and Sc are wide enough to take in part of the neighbours' states, so their weight in the filled states and at the Fermi level can be too high.", "The f shell of La is empty in the free atom, so its count is mixed in from other states, and its weight in the filled states and at the Fermi level depends much on the projection.", "These states are calculated without spin–orbit coupling, which would split Te 5p."], "structure": {"cell": {"a": 19.134, "b": 4.374, "c": 8.812, "beta": 103.27}, "sites": [["La", "4i", 0.3327, 0, 0.1656], ["Y", "2a", 0, 0, 0], ["Y", "4i", 0.3263, 0, 0.6635], ["Sc", "2c", 0, 0, 0.5], ["Te", "4i", 0.16, 0, 0.5685], ["Te", "4i", 0.162, 0, 0.0933], ["Te", "4i", 0.494, 0, 0.7373]], "relaxed_in": "r²SCAN+rVV10", "starting_structure": "a calculated one from the Alexandria database"}, "values": {"filled_shells": {"La 5d": {"electrons_per_atom": 2.3, "centre_eV": null, "lower_mark_eV": null, "upper_mark_eV": -0.3}, "La 4f": {"electrons_per_atom": 0.2, "centre_eV": -1.98, "lower_mark_eV": -4.6, "upper_mark_eV": -0.1}, "Y 4d": {"electrons_per_atom": 2.2, "centre_eV": null, "lower_mark_eV": null, "upper_mark_eV": -0.3}, "Sc 3d": {"electrons_per_atom": 1.9, "centre_eV": -2.51, "lower_mark_eV": -6.7, "upper_mark_eV": -0.1}, "Te 5s": {"electrons_per_atom": 1.6, "centre_eV": -12.68, "lower_mark_eV": -13.1, "upper_mark_eV": -12.4}, "Te 5p": {"electrons_per_atom": 4.5, "centre_eV": -4.41, "lower_mark_eV": -5.6, "upper_mark_eV": -3.4}}, "states_at_the_fermi_level_per_eV_per_atom": 0.65, "mean_states_per_eV_per_atom_in_ranges_from_the_fermi_level": {"−1.5 to 0 eV": 0.32, "−0.3 to 0 eV": 0.56, "0 to 0.3 eV": 0.75, "0 to 1.5 eV": 1.46}, "shares_at_the_fermi_level_percent": {"Y 4d": 34, "La 5d": 23, "Sc 3d": 22, "La 4f": 6, "Te 5p": 6, "Te 5s": 1, "the rest": 8}, "states_at_the_fermi_level_per_eV_per_atom_of_its_element": {"La 5d": 0.89, "La 4f": 0.24, "Y 4d": 0.89, "Sc 3d": 1.75, "Te 5s": 0.008, "Te 5p": 0.077}}, "ground_state": {"method": "r²SCAN+rVV10", "program": "our DFT code", "energy_above_hull_meV_per_atom": 46, "magnetic_order": "none"}, "notes_on_the_results": {"notes": ["Part of La 5d lies far down, among the s bands, which pull its lower mark down to −9.0 eV, and can pull its centre too, which comes out at −3.18 eV, so neither is given as a value.", "Part of Y 4d lies far down, among the s bands, which pull its lower mark down to −9.1 eV, and can pull its centre too, which comes out at −3.29 eV, so neither is given as a value.", "Within 1.5 eV of the Fermi level the density of states, per eV and atom and averaged over about 0.1 eV, is highest (3.84) at the upper end of that range. Within 1.5 eV of the Fermi level it is lowest (0.097) at the lower end of that range."]}, "run_times": {"this_property": ["Our DFT code, r²SCAN+rVV10 single point with density of states (12 atoms, 256 k-points, 2,048-point k-mesh for the density of states): 2.0 min on 16 vCPUs (AMD EPYC)."]}}